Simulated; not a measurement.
{"formula": "K2ThCl8", "space_group": "C2/m", "property": "effective masses", "method": {"name": "r²SCAN+rVV10 without spin–orbit coupling or phonons, as the bare bands' conductivity masses, averaged over each edge's carriers at 300 K", "program": "The DFT code and BoltzTraP2 26.3.1"}, "notes": ["A carrier's mass is the harmonic mean over directions.", "The distance to the next band is the least at one k-point, among the states within 0.1 eV of the edge.", "A density-of-states mass gives the effective density of states at 300 K, and can lie under the conductivity mass where a band isn't parabolic.", "Values are capped at 50 mₑ. A heavier mass is only rough, and the interpolation's noise can make it far too light.", "In reality an actinide's 5f bands are much changed by spin–orbit coupling and by correlation, which are left out, so the figures for any edge that is made of them are only a rough guide.", "Coordinates of k are in the reciprocal axes of the conventional cell.", "The remaining notes are on the crystal's structure and ground state.", "The gap of a halide in r²SCAN+rVV10 is typically 25 to 35% too narrow, by our tests."], "caution": "Some of these results are doubtful; see the notes after them.", "values": {"electron_mass_mₑ": 35, "electron_masses_by_direction_mₑ": {"at 19° from the normal to the bc plane": 13, "at 19° from c": "over 50", "along b": "over 50"}, "electron_density_of_states_mass_mₑ": 16, "effective_density_of_conduction_states_at_300_K_per_cm3": 1.6e+21, "conduction_bottom_at": "zone-boundary point k = (0, 0, 0.5)", "distance_to_the_next_conduction_band_eV": 1.61, "hole_mass_mₑ": 5.2, "hole_masses_by_direction_mₑ": {"at 6° from the normal to the bc plane": 3.2, "along b": 5.4, "at 6° from c": 14}, "hole_density_of_states_mass_mₑ": 4.9, "effective_density_of_valence_states_at_300_K_per_cm3": 2.7e+20, "valence_top_at": "zone-boundary point k = (0, 0, 0.5)", "distance_to_the_next_valence_band_eV": 0.13}, "structure": {"cell": {"a": 11.21, "b": 9.184, "c": 7.962, "beta": 115.53}, "sites": [["K", "4i", 0.2668, 0, 0.62], ["Th", "2a", 0, 0, 0], ["Cl", "4i", 0.2346, 0, 0.9823], ["Cl", "4i", 0.4266, 0, 0.3661], ["Cl", "8j", 0.0915, 0.1979, 0.2759]], "relaxed_in": "r²SCAN+rVV10", "starting_structure": "a calculated one from the Alexandria database"}, "ground_state": {"method": "r²SCAN+rVV10", "program": "dft", "energy_above_hull_meV_per_atom": 68, "magnetic_order": "none"}, "notes_on_the_results": {"notes": ["Electrons, whose edge lies at the zone-boundary point k = (0, 0, 0.5): 12.9 mₑ at 19° from the normal to the bc plane, 180 at 19° from c and 240 along b, with a harmonic mean of 34.5. Their density-of-states mass, with all bands and valleys, is 16.1 mₑ. At the edge's own wavevector, the next band lies 1.67 eV higher. Among the states within 0.1 eV of the edge, that vertical distance falls to about 1.61 eV."], "on_the_method": {"known_error": "We have no test on bands as narrow as its electrons' and holes', whose masses depend strongly on the functional, and whose real carriers often hop as small polarons."}}, "run_times": {"this_property": ["r²SCAN+rVV10 single point with band energies, 4 runs (11 atoms, 36 k-points): from 6 s (bands at 46 k-points) to 18 s (bands at 320 k-points) on 16 vCPUs (AMD EPYC), summing to 52 s.", "BoltzTraP2, band interpolation and Boltzmann transport (11 atoms, 4 bands, 244 irreducible k-points): 2 s on 4 vCPUs (AMD EPYC).", "Together these used 14 vCPU-minutes."]}}